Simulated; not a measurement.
{"formula": "Mg5Ni6Ga", "space_group": "Immm", "property": "relaxed structure and formation energy", "method": {"name": "r²SCAN", "program": "dft", "known_error": "On magnetic metals in our tests, it missed measured formation enthalpies by 0.08 eV per atom and volumes by 2% on average. Its competing phases and elements may have used any of our builds. Put on one zero, their energies agreed within 0.13 meV per atom in nine of ten, but about one magnetic run in fifty ended in another state."}, "notes": ["A learned potential took the relaxation's first steps, and DFT finished it. No distortion of lower symmetry was looked for, except any that an order of spins or orbitals brings, so the crystal may be unstable against one.", "The hull is built from a list of measured and predicted phases of these elements, in the same method. Most of those were relaxed by a learned potential and then loosely by DFT, which in a few left the potential's cell as it was.", "In our tests the cohesive energies of 22 transition metals missed by 0.4 eV per atom on average, and a compound carries its elements' errors in proportion.", "The states at the Fermi level are averaged over about 0.1 eV.", "A label such as Mg1 counts that element's sites, in the structure's order.", "The formation energy is relative to hcp Mg, ferromagnetic fcc Ni and α-Ga.", "Our list of phases has no other structure of this formula, so none was compared."], "caution": "Some of these results are doubtful; see the notes after them.", "structure": {"cell": {"a": 4.228, "b": 5.986, "c": 12.669}, "sites": [["Mg", "2a", 0, 0, 0], ["Mg", "4i", 0, 0, 0.3266], ["Mg", "4j", 0.5, 0, 0.1644], ["Ni", "4h", 0, 0.2288, 0.5], ["Ni", "8l", 0, 0.2615, 0.16], ["Ga", "2d", 0.5, 0, 0.5]], "relaxed_in": "r²SCAN", "before_relaxation": {"source": "a calculated one from the Alexandria database", "space_group": "C2/m", "cell": {"a": 13.423, "b": 6.031, "c": 4.283, "beta": 107.63}, "sites": [["Mg", "2a", 0, 0, 0], ["Mg", "4i", 0.1639, 0, 0.6646], ["Mg", "4i", 0.3256, 0, 0.3233], ["Ni", "4h", 0, 0.2728, 0.5], ["Ni", "8j", 0.1598, 0.2625, 0.162], ["Ga", "2b", 0, 0.5, 0]]}}, "values": {"formation_energy_eV_per_atom": -0.168, "energy_above_hull_meV_per_atom": 68, "cohesive_energy_eV_per_atom": 3.44, "band_gap_eV": 0.0, "states_at_fermi_level_per_eV_per_atom": 0.35, "unenhanced_sommerfeld_coefficient_mJ_per_K2_per_mol_of_atoms": 0.84, "density_g_per_cm3": 5.63, "volume_Å3_per_atom": 13.36, "magnetic_order": "ferromagnetic", "kind_of_order_is_decided_in_this_method": true, "net_moment_μB_per_formula_unit": 1.63, "dimensions_of_bonding": 3, "is_polar": false, "nearest_neighbours_Å": {"Ni–Ga": 2.48, "Mg–Ni": 2.56}, "neighbours": {"Mg1": "8 Ni (4 at 2.56 and 4 at 2.67 Å), 4 Mg at 2.97 Å and 2 Ga at 2.99 Å", "Mg2": "8 Ni (4 at 2.56, 2 at 2.59 and 2 at 2.63 Å) and 4 Mg (2 at 2.95 and 2 at 3.00 Å)", "Mg3": "8 Ni (4 at 2.63 and 4 at 2.64 Å) and 6 Mg (2 at 2.95, 2 at 2.97 and 2 at 3.00 Å)", "Ni1": "2 Ga at 2.52 Å, 6 Mg (2 at 2.59, 2 at 2.64 and 2 at 2.67 Å) and 5 Ni (1 at 2.74 and 4 at 2.93 Å)", "Ni2": "1 Ga at 2.48 Å, 7 Mg (3 at 2.56, 3 at 2.63 and 1 at 2.64 Å) and 3 Ni (1 at 2.86 and 2 at 2.93 Å)", "Ga": "8 Ni (4 at 2.48 and 4 at 2.52 Å) and 6 Mg (2 at 2.99 and 4 at 3.05 Å)"}, "lowest_mixture_of_other_formulas": [{"formula": "Mg2Ni3Ga", "space_group": "R-3m", "share_of_atoms": 0.5, "formation_energy_eV_per_atom": -0.326, "structure_is_from": "OQMD"}, {"formula": "Mg2Ni", "space_group": "P6_222", "share_of_atoms": 0.25, "formation_energy_eV_per_atom": -0.123, "structure_is_from": "the Materials Project"}, {"formula": "MgNi2", "space_group": "P6_3/mmc", "share_of_atoms": 0.25, "formation_energy_eV_per_atom": -0.167, "structure_is_from": "the Materials Project"}], "energy_above_that_mixture_meV_per_atom": 68}, "notes_on_the_results": {"notes": ["The crystal's relaxation began in space group C2/m with 12 atoms in the primitive cell, and ended within 0.03 Å of the higher symmetry of space group Immm.", "DFT often gives a metal weak moments that the real one lacks, so this one's may not be real."]}, "run_times": {"relaxation_and_ground_state": ["The learned potential PET-OMat, first guess at the structure, which DFT may not use (12 atoms): 13 s on 4 vCPUs (AMD EPYC).", "r²SCAN single point, 2 runs (12 atoms): 20 s (192 k-points, light settings) and 24 s (60 k-points, spin-polarised) on 4 vCPUs (Intel Xeon).", "r²SCAN single point, 26 runs: from 12 s (24 atoms, 120 k-points, spin-polarised, light settings) to 62 s (24 atoms, 96 k-points, spin-polarised, light settings) on 16 vCPUs, summing to 11 min.", "r²SCAN relaxation, 4 runs (12 atoms): from 26 s (540 k-points, 10 steps) to 1.9 min (540 k-points, spin-polarised, 4 steps) on 16 vCPUs, summing to 3.8 min.", "r²SCAN single point, 2 runs (12 atoms, 192 k-points, spin-polarised, light settings): 2.7 to 5.2 min each on 16 vCPUs (Intel Xeon).", "r²SCAN single point with band energies (12 atoms, 540 k-points, bands at 374 k-points, spin-polarised): 59 s on 16 vCPUs (Intel Xeon).", "Together these used 6.4 vCPU-hours."]}}